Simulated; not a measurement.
{"material": "amorphous Ga₀.₅Y₀.₅O₀.₉₁N₀.₃₉ on 4H-SiC", "family": "amorphous insulators on GaN and silicon carbide", "design": {"channel": "4H-SiC", "host": "Ga", "guest": "Y", "share": 0.5, "nitrogen": 0.3}, "what": "one periodic stack of amorphous Ga₀.₅Y₀.₅O₀.₉₁N₀.₃₉ and 4H-SiC(0001), with two interfaces", "formula": "Ga24Y24C120H24N22O51Si120", "method": "Quenched from the melt with the learned potential PET-MAD, and partly relaxed in r²SCAN with the channel's inner planes held. The barriers use this stack's line-up, HSE06 edges for the channel, and dielectric-dependent PBE0 edges for the vibrating glass. The channel is two mirrored halves, whose backs are capped with hydrogen and face each other across a gap.", "check_against_measurements": {"summary": "Barriers for holes were compared with 18 photoemission values from three groups, mostly of simple oxides on GaN. A change of insulator within one group's values was 0.63 eV off, against 1.03 eV for predicting no change, but among the metal oxides alone it was hardly better than predicting no change. Barriers for electrons failed the same check (1.6 eV off, no better than no change), and oxynitrides, the interface's own dipole and the other properties are unchecked.", "properties": {"barrier for holes": {"bar": "missed, with an error in a change of 0.63 eV, where 0.5 was allowed and predicting no change gives 1.03", "least_change_taken_as_resolved": "0.65 eV"}}, "failed": {"barrier for electrons": "an error in a change of 1.63 eV, against a bar of 0.50 and 1.60 for predicting no change"}}, "known_limit": "Against 12 measured cases on GaN and SiC, ten of this method's conduction edges were within about 0.8 eV, as often high as low. MgO's was about 3 eV too low, and that of an oxide of Al and Ti 1.5 eV too high. So a change in the barrier for electrons between insulators was no better than predicting none.", "caveats": ["By our own rule, a cell is partly crystallised if its cations' strongest Bragg peak is over half a perfect crystal's. Glassy ones have 0.15 to 0.4 of it, and some lie between.", "The hybrid's gaps of these glasses can miss those of real films by about 2 eV either way. Silica's is 9.9 eV against a measured 8.9 (Afanas'ev and Stesmans, 2000), and MgO's barriers on GaN are 2.3 eV for holes and 0.1 for electrons, against a measured 1.2 and 2.8 (Supardan and colleagues, 2019)."], "quench_ps": 13.8, "partly_crystallised": false, "strongest_bragg_peak_of_the_cations": 0.226, "barriers_ev": {"electrons": -0.773, "holes": 1.47}, "r2scan_gap_at_one_k_point_ev": 0.002, "largest_force_left_ev_angstrom": 0.248, "structure_from_learned_potential": {"lattice_angstrom": [[9.228, 5.328, 0.0], [-9.228, 5.328, 0.0], [0.0, 0.0, 46.692]], "sites_fractional": [["Si", 0.0088, 0.4983, 0.5883], ["Si", 0.1669, 0.8317, 0.5887], ["Si", 0.0041, 0.9984, 0.5863], ["Si", 0.1681, 0.3278, 0.5879], ["Si", 0.3402, 0.668, 0.5875], ["Si", 0.3343, 0.164, 0.588], ["Si", 0.501, 0.4989, 0.587], ["Si", 0.6715, 0.8356, 0.5854], ["Si", 0.5003, 0.9977, 0.5866], ["Si", 0.6672, 0.333, 0.59], ["Si", 0.8364, 0.6651, 0.5853], ["Si", 0.8347, 0.1651, 0.589], ["C", 0.1713, 0.6674, 0.5745], ["C", 0.3325, 0.996, 0.5736], ["C", 0.1687, 0.1644, 0.573], ["C", 0.3337, 0.4986, 0.5738], ["C", 0.5032, 0.833, 0.5729], ["C", 0.5022, 0.3326, 0.574], ["C", 0.669, 0.666, 0.5731], ["C", 0.8381, 0.0016, 0.5731], ["C", 0.6677, 0.1664, 0.5745], ["C", 0.8373, 0.4971, 0.5742], ["C", 0.0033, 0.832, 0.5731], ["C", 0.0021, 0.3309, 0.5742], ["Si", 0.1674, 0.6669, 0.5337], ["Si", 0.3327, 0.9991, 0.5334], ["Si", 0.167, 0.1665, 0.5332], ["Si", 0.3329, 0.4995, 0.5334], ["Si", 0.5002, 0.8333, 0.5329], ["Si", 0.5006, 0.333, 0.5337], ["Si", 0.6668, 0.6662, 0.5329], ["Si", 0.8344, 0.001, 0.5331], ["Si", 0.6669, 0.1672, 0.5339], ["Si", 0.8337, 0.4986, 0.5336], ["Si", 0.0012, 0.8334, 0.5329], ["Si", 0.0, 0.3328, 0.5337], ["C", 0.1667, 0.5, 0.5196], ["C", 0.3333, 0.8333, 0.5196], ["C", 0.1667, 1.0, 0.5196], ["C", 0.3333, 0.3333, 0.5196], ["C", 0.5, 0.6667, 0.5196], ["C", 0.5, 0.1667, 0.5196], ["C", 0.6667, 0.5, 0.5196], ["C", 0.8333, 0.8333, 0.5196], ["C", 0.6667, 1.0, 0.5196], ["C", 0.8333, 0.3333, 0.5196], ["C", 0.0, 0.6667, 0.5196], ["C", 0.0, 0.1667, 0.5196], ["Si", 0.1667, 0.5, 0.4791], ["Si", 0.3333, 0.8333, 0.4791], ["Si", 0.1667, 1.0, 0.4791], ["Si", 0.3333, 0.3333, 0.4791], ["Si", 0.5, 0.6667, 0.4791], ["Si", 0.5, 0.1667, 0.4791], ["Si", 0.6667, 0.5, 0.4791], ["Si", 0.8333, 0.8333, 0.4791], ["Si", 0.6667, 1.0, 0.4791], ["Si", 0.8333, 0.3333, 0.4791], ["Si", 0.0, 0.6667, 0.4791], ["Si", 0.0, 0.1667, 0.4791], ["C", 0.1667, 0.6667, 0.4656], ["C", 0.3333, 0.0, 0.4656], ["C", 0.1667, 0.1667, 0.4656], ["C", 0.3333, 0.5, 0.4656], ["C", 0.5, 0.8333, 0.4656], ["C", 0.5, 0.3333, 0.4656], ["C", 0.6667, 0.6667, 0.4656], ["C", 0.8333, 0.0, 0.4656], ["C", 0.6667, 0.1667, 0.4656], ["C", 0.8333, 0.5, 0.4656], ["C", 0.0, 0.8333, 0.4656], ["C", 0.0, 0.3333, 0.4656], ["Si", 0.1667, 0.6667, 0.4251], ["Si", 0.3333, 0.0, 0.4251], ["Si", 0.1667, 0.1667, 0.4251], ["Si", 0.3333, 0.5, 0.4251], ["Si", 0.5, 0.8333, 0.4251], ["Si", 0.5, 0.3333, 0.4251], ["Si", 0.6667, 0.6667, 0.4251], ["Si", 0.8333, 0.0, 0.4251], ["Si", 0.6667, 0.1667, 0.4251], ["Si", 0.8333, 0.5, 0.4251], ["Si", 0.0, 0.8333, 0.4251], ["Si", 0.0, 0.3333, 0.4251], ["C", 1.0, 0.5, 0.4118], ["C", 0.1667, 0.8333, 0.4118], ["C", 0.0, 0.0, 0.4118], ["C", 0.1667, 0.3333, 0.4118], ["C", 0.3333, 0.6667, 0.4118], ["C", 0.3333, 0.1667, 0.4118], ["C", 0.5, 0.5, 0.4118], ["C", 0.6667, 0.8333, 0.4118], ["C", 0.5, 1.0, 0.4118], ["C", 0.6667, 0.3333, 0.4118], ["C", 0.8333, 0.6667, 0.4118], ["C", 0.8333, 0.1667, 0.4118], ["Si", 1.0, 0.5, 0.3712], ["Si", 0.1667, 0.8333, 0.3712], ["Si", 0.0, 0.0, 0.3712], ["Si", 0.1667, 0.3333, 0.3712], ["Si", 0.3333, 0.6667, 0.3712], ["Si", 0.3333, 0.1667, 0.3712], ["Si", 0.5, 0.5, 0.3712], ["Si", 0.6667, 0.8333, 0.3712], ["Si", 0.5, 1.0, 0.3712], ["Si", 0.6667, 0.3333, 0.3712], ["Si", 0.8333, 0.6667, 0.3712], ["Si", 0.8333, 0.1667, 0.3712], ["C", 0.1667, 0.6667, 0.3577], ["C", 0.3333, 0.0, 0.3577], ["C", 0.1667, 0.1667, 0.3577], ["C", 0.3333, 0.5, 0.3577], ["C", 0.5, 0.8333, 0.3577], ["C", 0.5, 0.3333, 0.3577], ["C", 0.6667, 0.6667, 0.3577], ["C", 0.8333, 0.0, 0.3577], ["C", 0.6667, 0.1667, 0.3577], ["C", 0.8333, 0.5, 0.3577], ["C", 0.0, 0.8333, 0.3577], ["C", 0.0, 0.3333, 0.3577], ["H", 0.1667, 0.6667, 0.3348], ["H", 0.3333, 0.0, 0.3348], ["H", 0.1667, 0.1667, 0.3348], ["H", 0.3333, 0.5, 0.3348], ["H", 0.5, 0.8333, 0.3348], ["H", 0.5, 0.3333, 0.3348], ["H", 0.6667, 0.6667, 0.3348], ["H", 0.8333, 0.0, 0.3348], ["H", 0.6667, 0.1667, 0.3348], ["H", 0.8333, 0.5, 0.3348], ["H", 0.0, 0.8333, 0.3348], ["H", 0.0, 0.3333, 0.3348], ["Si", 0.9974, 0.5091, 0.9979], ["Si", 0.1641, 0.8418, 0.9988], ["Si", 0.0011, 0.0103, 0.0007], ["Si", 0.1643, 0.3407, 0.9996], ["Si", 0.3332, 0.6787, 0.0002], ["Si", 0.3371, 0.1749, 0.9994], ["Si", 0.4965, 0.5082, 0.9972], ["Si", 0.6671, 0.8412, 0.9988], ["Si", 0.5007, 0.0088, 0.0007], ["Si", 0.6641, 0.3409, 0.0011], ["Si", 0.8347, 0.678, 0.9997], ["Si", 0.8335, 0.1781, 0.0001], ["C", 0.1635, 0.6734, 0.0132], ["C", 0.3333, 0.0066, 0.0137], ["C", 0.169, 0.1742, 0.0132], ["C", 0.3323, 0.5088, 0.0131], ["C", 0.5014, 0.8417, 0.0137], ["C", 0.499, 0.3421, 0.0136], ["C", 0.6653, 0.6732, 0.0129], ["C", 0.8335, 0.0097, 0.0133], ["C", 0.667, 0.1742, 0.0138], ["C", 0.8328, 0.5082, 0.0131], ["C", 0.0, 0.8426, 0.0137], ["C", 0.9975, 0.3416, 0.0136], ["Si", 0.1657, 0.6673, 0.0533], ["Si", 0.3331, 0.0009, 0.0536], ["Si", 0.1675, 0.168, 0.0535], ["Si", 0.3335, 0.5017, 0.0532], ["Si", 0.5001, 0.8342, 0.0537], ["Si", 0.4996, 0.3352, 0.0536], ["Si", 0.6659, 0.6673, 0.0531], ["Si", 0.8333, 0.0016, 0.0537], ["Si", 0.6668, 0.1677, 0.054], ["Si", 0.8337, 0.5017, 0.0534], ["Si", 0.0001, 0.8348, 0.0537], ["Si", 0.9997, 0.3351, 0.0536], ["C", 0.1667, 0.5, 0.0673], ["C", 0.3333, 0.8333, 0.0673], ["C", 0.1667, 1.0, 0.0673], ["C", 0.3333, 0.3333, 0.0673], ["C", 0.5, 0.6667, 0.0673], ["C", 0.5, 0.1667, 0.0673], ["C", 0.6667, 0.5, 0.0673], ["C", 0.8333, 0.8333, 0.0673], ["C", 0.6667, 1.0, 0.0673], ["C", 0.8333, 0.3333, 0.0673], ["C", 0.0, 0.6667, 0.0673], ["C", 0.0, 0.1667, 0.0673], ["Si", 0.1667, 0.5, 0.1078], ["Si", 0.3333, 0.8333, 0.1078], ["Si", 0.1667, 1.0, 0.1078], ["Si", 0.3333, 0.3333, 0.1078], ["Si", 0.5, 0.6667, 0.1078], ["Si", 0.5, 0.1667, 0.1078], ["Si", 0.6667, 0.5, 0.1078], ["Si", 0.8333, 0.8333, 0.1078], ["Si", 0.6667, 1.0, 0.1078], ["Si", 0.8333, 0.3333, 0.1078], ["Si", 0.0, 0.6667, 0.1078], ["Si", 0.0, 0.1667, 0.1078], ["C", 0.1667, 0.6667, 0.1214], ["C", 0.3333, 0.0, 0.1214], ["C", 0.1667, 0.1667, 0.1214], ["C", 0.3333, 0.5, 0.1214], ["C", 0.5, 0.8333, 0.1214], ["C", 0.5, 0.3333, 0.1214], ["C", 0.6667, 0.6667, 0.1214], ["C", 0.8333, 0.0, 0.1214], ["C", 0.6667, 0.1667, 0.1214], ["C", 0.8333, 0.5, 0.1214], ["C", 0.0, 0.8333, 0.1214], ["C", 0.0, 0.3333, 0.1214], ["Si", 0.1667, 0.6667, 0.1618], ["Si", 0.3333, 0.0, 0.1618], ["Si", 0.1667, 0.1667, 0.1618], ["Si", 0.3333, 0.5, 0.1618], ["Si", 0.5, 0.8333, 0.1618], ["Si", 0.5, 0.3333, 0.1618], ["Si", 0.6667, 0.6667, 0.1618], ["Si", 0.8333, 0.0, 0.1618], ["Si", 0.6667, 0.1667, 0.1618], ["Si", 0.8333, 0.5, 0.1618], ["Si", 0.0, 0.8333, 0.1618], ["Si", 0.0, 0.3333, 0.1618], ["C", 1.0, 0.5, 0.1751], ["C", 0.1667, 0.8333, 0.1751], ["C", 0.0, 0.0, 0.1751], ["C", 0.1667, 0.3333, 0.1751], ["C", 0.3333, 0.6667, 0.1751], ["C", 0.3333, 0.1667, 0.1751], ["C", 0.5, 0.5, 0.1751], ["C", 0.6667, 0.8333, 0.1751], ["C", 0.5, 1.0, 0.1751], ["C", 0.6667, 0.3333, 0.1751], ["C", 0.8333, 0.6667, 0.1751], ["C", 0.8333, 0.1667, 0.1751], ["Si", 1.0, 0.5, 0.2157], ["Si", 0.1667, 0.8333, 0.2157], ["Si", 0.0, 0.0, 0.2157], ["Si", 0.1667, 0.3333, 0.2157], ["Si", 0.3333, 0.6667, 0.2157], ["Si", 0.3333, 0.1667, 0.2157], ["Si", 0.5, 0.5, 0.2157], ["Si", 0.6667, 0.8333, 0.2157], ["Si", 0.5, 1.0, 0.2157], ["Si", 0.6667, 0.3333, 0.2157], ["Si", 0.8333, 0.6667, 0.2157], ["Si", 0.8333, 0.1667, 0.2157], ["C", 0.1667, 0.6667, 0.2292], ["C", 0.3333, 0.0, 0.2292], ["C", 0.1667, 0.1667, 0.2292], ["C", 0.3333, 0.5, 0.2292], ["C", 0.5, 0.8333, 0.2292], ["C", 0.5, 0.3333, 0.2292], ["C", 0.6667, 0.6667, 0.2292], ["C", 0.8333, 0.0, 0.2292], ["C", 0.6667, 0.1667, 0.2292], ["C", 0.8333, 0.5, 0.2292], ["C", 0.0, 0.8333, 0.2292], ["C", 0.0, 0.3333, 0.2292], ["H", 0.1667, 0.6667, 0.2521], ["H", 0.3333, 0.0, 0.2521], ["H", 0.1667, 0.1667, 0.2521], ["H", 0.3333, 0.5, 0.2521], ["H", 0.5, 0.8333, 0.2521], ["H", 0.5, 0.3333, 0.2521], ["H", 0.6667, 0.6667, 0.2521], ["H", 0.8333, 0.0, 0.2521], ["H", 0.6667, 0.1667, 0.2521], ["H", 0.8333, 0.5, 0.2521], ["H", 0.0, 0.8333, 0.2521], ["H", 0.0, 0.3333, 0.2521], ["O", 0.8099, 0.6998, 0.9065], ["O", 0.5404, 0.4979, 0.6779], ["O", 0.1169, 0.391, 0.7175], ["Y", 0.4568, 0.8891, 0.707], ["Ga", 0.2608, 0.9806, 0.8901], ["Y", 0.2824, 0.3006, 0.9338], ["N", 0.2285, 0.6949, 0.6841], ["N", 0.1541, 0.4019, 0.7955], ["Ga", 0.7062, 0.2054, 0.8234], ["N", 0.0244, 0.5048, 0.626], ["N", 0.1106, 0.5634, 0.8558], ["O", 0.5627, 0.4897, 0.7682], ["Ga", 0.3727, 0.0978, 0.8236], ["Ga", 0.9319, 0.4743, 0.8333], ["N", 0.7499, 0.6773, 0.7259], ["N", 0.3304, 0.6943, 0.9633], ["O", 0.4898, 0.9922, 0.6217], ["Y", 0.5551, 0.9414, 0.7825], ["Y", 0.2869, 0.6135, 0.8229], ["N", 0.4926, 0.5103, 0.9607], ["O", 0.4865, 0.8318, 0.8314], ["Y", 0.3987, 0.3535, 0.8617], ["O", 0.4806, 0.3663, 0.9064], ["N", 0.6716, 0.8523, 0.9626], ["Ga", 0.1936, 0.6715, 0.6428], ["O", 0.6196, 0.0238, 0.7396], ["O", 0.7388, 0.3701, 0.9156], ["Ga", 0.8267, 0.013, 0.9484], ["Ga", 0.8466, 0.9955, 0.6415], ["Ga", 0.0763, 0.7187, 0.6984], ["O", 0.4985, 0.5078, 0.6215], ["O", 0.9945, 0.9787, 0.6216], ["N", 0.1617, 0.8284, 0.6279], ["Y", 0.4966, 0.6934, 0.9349], ["N", 0.1541, 0.3404, 0.9641], ["O", 0.8266, 0.1777, 0.9631], ["Ga", 0.3335, 0.0046, 0.6408], ["Y", 0.3549, 0.3261, 0.6533], ["Ga", 0.8751, 0.3464, 0.938], ["N", 0.8349, 0.1556, 0.6256], ["O", 0.6621, 0.3355, 0.9663], ["O", 0.9926, 0.0179, 0.9652], ["Ga", 0.1729, 0.5122, 0.95], ["Y", 0.8137, 0.2349, 0.728], ["Ga", 0.9521, 0.3168, 0.7934], ["N", 0.5359, 0.1426, 0.8012], ["N", 0.1629, 0.8522, 0.9628], ["N", 0.3308, 0.1575, 0.6235], ["O", 0.0788, 0.8219, 0.8832], ["Y", 0.1692, 0.8552, 0.7718], ["N", 0.6791, 0.3417, 0.627], ["O", 0.2541, 0.2111, 0.6989], ["O", 0.8571, 0.5812, 0.8495], ["Y", 0.4702, 0.256, 0.7616], ["Y", 0.8091, 0.5677, 0.7611], ["O", 0.0408, 0.0511, 0.8086], ["O", 0.8206, 0.8203, 0.6623], ["Ga", 0.8471, 0.9862, 0.8089], ["O", 0.9373, 0.1055, 0.6752], ["O", 0.18, 0.3076, 0.8711], ["O", 0.3942, 0.1144, 0.8633], ["O", 0.3228, 0.0171, 0.7398], ["Y", 0.1698, 0.5458, 0.7543], ["Y", 0.5106, 0.1808, 0.9322], ["O", 0.242, 0.2277, 0.7587], ["Ga", 0.2817, 0.5554, 0.6988], ["Y", 0.8355, 0.9121, 0.7047], ["Y", 0.552, 0.6835, 0.653], ["Ga", 0.2758, 0.0494, 0.7017], ["O", 0.5914, 0.8054, 0.8933], ["O", 0.6208, 0.8874, 0.6819], ["O", 0.1665, 0.3131, 0.6224], ["O", 0.9551, 0.7227, 0.7926], ["O", 0.2941, 0.743, 0.7822], ["O", 0.341, 0.2542, 0.8169], ["Y", 0.9956, 0.8196, 0.8351], ["Y", 0.5248, 0.9447, 0.8724], ["O", 0.3519, 0.6823, 0.6228], ["Y", 0.0255, 0.3218, 0.6563], ["O", 0.8452, 0.6899, 0.965], ["O", 0.9406, 0.1066, 0.7343], ["O", 0.8802, 0.0045, 0.9102], ["Ga", 0.6128, 0.747, 0.831], ["N", 0.8037, 0.8698, 0.8473], ["N", 0.42, 0.049, 0.6782], ["O", 0.0848, 0.8963, 0.6921], ["O", 0.4977, 0.0171, 0.9656], ["O", 0.0566, 0.6766, 0.7377], ["O", 0.7189, 0.1425, 0.8607], ["O", 0.6697, 0.3497, 0.7349], ["O", 0.2157, 0.921, 0.8174], ["Ga", 0.9807, 0.817, 0.6459], ["O", 0.918, 0.6226, 0.6716], ["O", 0.847, 0.6635, 0.6205], ["N", 0.3962, 0.9454, 0.9106], ["O", 0.2758, 0.4744, 0.6653], ["O", 0.205, 0.0817, 0.9137], ["Ga", 0.1842, 0.2393, 0.7957], ["O", 0.6766, 0.843, 0.6201], ["Y", 0.7091, 0.4824, 0.6951], ["Ga", 0.3259, 0.8597, 0.9474], ["Ga", 0.854, 0.5023, 0.6371], ["Y", 0.9314, 0.1689, 0.8762], ["O", 0.2814, 0.5268, 0.9145], ["Ga", 0.7716, 0.8281, 0.8871], ["Y", 0.6525, 0.1519, 0.6526], ["O", 0.8103, 0.3118, 0.6843], ["O", 0.6793, 0.8219, 0.7937], ["Y", 0.6793, 0.5193, 0.938], ["O", 0.462, 0.5669, 0.8406], ["O", 0.3535, 0.1863, 0.9644], ["O", 0.9221, 0.407, 0.7623], ["Ga", 0.5593, 0.6115, 0.7392], ["Ga", 0.1337, 0.2236, 0.7261], ["N", 0.97, 0.3532, 0.9027], ["Y", 0.9374, 0.5738, 0.8905], ["Ga", 0.1526, 0.4609, 0.8846], ["N", 0.4073, 0.6481, 0.7307], ["N", 0.8005, 0.128, 0.8], ["Y", 0.0177, 0.8767, 0.934], ["N", 0.9967, 0.5064, 0.9606]]}, "structure_after_r2scan": {"lattice_angstrom": [[9.228, 5.328, 0.0], [-9.228, 5.328, 0.0], [0.0, 0.0, 46.692]], "sites_fractional": [["Si", 0.0073, 0.4961, 0.5883], ["Si", 0.1663, 0.8293, 0.5887], ["Si", 0.0027, 0.9961, 0.5872], ["Si", 0.1682, 0.3261, 0.588], ["Si", 0.3385, 0.6657, 0.5871], ["Si", 0.3358, 0.1609, 0.5871], ["Si", 0.5, 0.4954, 0.5865], ["Si", 0.6699, 0.8324, 0.586], ["Si", 0.5013, 0.9962, 0.5862], ["Si", 0.6682, 0.3303, 0.5892], ["Si", 0.8357, 0.6642, 0.5863], ["Si", 0.8362, 0.1628, 0.5884], ["C", 0.1698, 0.665, 0.5745], ["C", 0.3327, 0.9935, 0.5734], ["C", 0.1674, 0.162, 0.5734], ["C", 0.3327, 0.4963, 0.5737], ["C", 0.5027, 0.8308, 0.573], ["C", 0.5019, 0.3301, 0.5735], ["C", 0.6681, 0.6636, 0.5735], ["C", 0.8367, 0.9978, 0.5733], ["C", 0.6683, 0.164, 0.5741], ["C", 0.8369, 0.4966, 0.5744], ["C", 0.0023, 0.8305, 0.5737], ["C", 0.0022, 0.3295, 0.5741], ["Si", 0.1672, 0.6667, 0.5336], ["Si", 0.3327, 0.9985, 0.5332], ["Si", 0.1671, 0.166, 0.5332], ["Si", 0.3328, 0.4993, 0.5333], ["Si", 0.5004, 0.833, 0.5329], ["Si", 0.5006, 0.3326, 0.5333], ["Si", 0.667, 0.6662, 0.5331], ["Si", 0.8343, 0.0002, 0.5331], ["Si", 0.6672, 0.1669, 0.5335], ["Si", 0.8339, 0.4989, 0.5336], ["Si", 0.001, 0.8333, 0.5332], ["Si", 0.0005, 0.3329, 0.5336], ["C", 0.1667, 0.5, 0.5196], ["C", 0.3333, 0.8333, 0.5196], ["C", 0.1667, 1.0, 0.5196], ["C", 0.3333, 0.3333, 0.5196], ["C", 0.5, 0.6667, 0.5196], ["C", 0.5, 0.1667, 0.5196], ["C", 0.6667, 0.5, 0.5196], ["C", 0.8333, 0.8333, 0.5196], ["C", 0.6667, 1.0, 0.5196], ["C", 0.8333, 0.3333, 0.5196], ["C", 0.0, 0.6667, 0.5196], ["C", 0.0, 0.1667, 0.5196], ["Si", 0.1667, 0.5, 0.4791], ["Si", 0.3333, 0.8333, 0.4791], ["Si", 0.1667, 1.0, 0.4791], ["Si", 0.3333, 0.3333, 0.4791], ["Si", 0.5, 0.6667, 0.4791], ["Si", 0.5, 0.1667, 0.4791], ["Si", 0.6667, 0.5, 0.4791], ["Si", 0.8333, 0.8333, 0.4791], ["Si", 0.6667, 1.0, 0.4791], ["Si", 0.8333, 0.3333, 0.4791], ["Si", 0.0, 0.6667, 0.4791], ["Si", 0.0, 0.1667, 0.4791], ["C", 0.1667, 0.6667, 0.4656], ["C", 0.3333, 0.0, 0.4656], ["C", 0.1667, 0.1667, 0.4656], ["C", 0.3333, 0.5, 0.4656], ["C", 0.5, 0.8333, 0.4656], ["C", 0.5, 0.3333, 0.4656], ["C", 0.6667, 0.6667, 0.4656], ["C", 0.8333, 0.0, 0.4656], ["C", 0.6667, 0.1667, 0.4656], ["C", 0.8333, 0.5, 0.4656], ["C", 0.0, 0.8333, 0.4656], ["C", 0.0, 0.3333, 0.4656], ["Si", 0.1667, 0.6667, 0.4251], ["Si", 0.3333, 0.0, 0.4251], ["Si", 0.1667, 0.1667, 0.4251], ["Si", 0.3333, 0.5, 0.4251], ["Si", 0.5, 0.8333, 0.4251], ["Si", 0.5, 0.3333, 0.4251], ["Si", 0.6667, 0.6667, 0.4251], ["Si", 0.8333, 0.0, 0.4251], ["Si", 0.6667, 0.1667, 0.4251], ["Si", 0.8333, 0.5, 0.4251], ["Si", 0.0, 0.8333, 0.4251], ["Si", 0.0, 0.3333, 0.4251], ["C", 1.0, 0.5, 0.4118], ["C", 0.1667, 0.8333, 0.4118], ["C", 0.0, 0.0, 0.4118], ["C", 0.1667, 0.3333, 0.4118], ["C", 0.3333, 0.6667, 0.4118], ["C", 0.3333, 0.1667, 0.4118], ["C", 0.5, 0.5, 0.4118], ["C", 0.6667, 0.8333, 0.4118], ["C", 0.5, 1.0, 0.4118], ["C", 0.6667, 0.3333, 0.4118], ["C", 0.8333, 0.6667, 0.4118], ["C", 0.8333, 0.1667, 0.4118], ["Si", 1.0, 0.5, 0.3712], ["Si", 0.1667, 0.8333, 0.3712], ["Si", 0.0, 0.0, 0.3712], ["Si", 0.1667, 0.3333, 0.3712], ["Si", 0.3333, 0.6667, 0.3712], ["Si", 0.3333, 0.1667, 0.3712], ["Si", 0.5, 0.5, 0.3712], ["Si", 0.6667, 0.8333, 0.3712], ["Si", 0.5, 1.0, 0.3712], ["Si", 0.6667, 0.3333, 0.3712], ["Si", 0.8333, 0.6667, 0.3712], ["Si", 0.8333, 0.1667, 0.3712], ["C", 0.1667, 0.6667, 0.3577], ["C", 0.3333, 0.0, 0.3577], ["C", 0.1667, 0.1667, 0.3577], ["C", 0.3333, 0.5, 0.3577], ["C", 0.5, 0.8333, 0.3577], ["C", 0.5, 0.3333, 0.3577], ["C", 0.6667, 0.6667, 0.3577], ["C", 0.8333, 0.0, 0.3577], ["C", 0.6667, 0.1667, 0.3577], ["C", 0.8333, 0.5, 0.3577], ["C", 0.0, 0.8333, 0.3577], ["C", 0.0, 0.3333, 0.3577], ["H", 0.1667, 0.6667, 0.3348], ["H", 0.3333, 0.0, 0.3348], ["H", 0.1667, 0.1667, 0.3348], ["H", 0.3333, 0.5, 0.3348], ["H", 0.5, 0.8333, 0.3348], ["H", 0.5, 0.3333, 0.3348], ["H", 0.6667, 0.6667, 0.3348], ["H", 0.8333, 0.0, 0.3348], ["H", 0.6667, 0.1667, 0.3348], ["H", 0.8333, 0.5, 0.3348], ["H", 0.0, 0.8333, 0.3348], ["H", 0.0, 0.3333, 0.3348], ["Si", 0.9967, 0.5042, 0.9977], ["Si", 0.1631, 0.8371, 0.9989], ["Si", 0.9995, 0.005, 0.0004], ["Si", 0.1642, 0.3363, 0.9997], ["Si", 0.333, 0.6741, 0.0003], ["Si", 0.3357, 0.1698, 0.9993], ["Si", 0.4949, 0.5022, 0.9972], ["Si", 0.6646, 0.8355, 0.9987], ["Si", 0.4993, 0.0042, 0.0009], ["Si", 0.6628, 0.3352, 0.0011], ["Si", 0.8327, 0.6722, 0.9996], ["Si", 0.8308, 0.1711, 0.0002], ["C", 0.1625, 0.6683, 0.013], ["C", 0.3318, 0.0023, 0.0136], ["C", 0.1674, 0.1693, 0.0128], ["C", 0.3309, 0.5043, 0.0132], ["C", 0.5001, 0.8376, 0.0136], ["C", 0.4975, 0.3371, 0.0134], ["C", 0.6635, 0.668, 0.0126], ["C", 0.832, 0.0042, 0.0129], ["C", 0.6657, 0.1696, 0.0138], ["C", 0.8314, 0.5032, 0.0128], ["C", 0.9981, 0.8377, 0.0134], ["C", 0.9955, 0.3363, 0.0132], ["Si", 0.1655, 0.6666, 0.0535], ["Si", 0.3328, 0.0002, 0.0538], ["Si", 0.1673, 0.1673, 0.0536], ["Si", 0.3335, 0.501, 0.0535], ["Si", 0.5001, 0.8337, 0.0538], ["Si", 0.4995, 0.3345, 0.0536], ["Si", 0.6656, 0.6665, 0.0532], ["Si", 0.8329, 0.0007, 0.0537], ["Si", 0.6667, 0.1669, 0.0541], ["Si", 0.8337, 0.5009, 0.0535], ["Si", 0.9999, 0.8342, 0.0537], ["Si", 0.9995, 0.3342, 0.0537], ["C", 0.1667, 0.5, 0.0673], ["C", 0.3333, 0.8333, 0.0673], ["C", 0.1667, 1.0, 0.0673], ["C", 0.3333, 0.3333, 0.0673], ["C", 0.5, 0.6667, 0.0673], ["C", 0.5, 0.1667, 0.0673], ["C", 0.6667, 0.5, 0.0673], ["C", 0.8333, 0.8333, 0.0673], ["C", 0.6667, 1.0, 0.0673], ["C", 0.8333, 0.3333, 0.0673], ["C", 0.0, 0.6667, 0.0673], ["C", 0.0, 0.1667, 0.0673], ["Si", 0.1667, 0.5, 0.1078], ["Si", 0.3333, 0.8333, 0.1078], ["Si", 0.1667, 1.0, 0.1078], ["Si", 0.3333, 0.3333, 0.1078], ["Si", 0.5, 0.6667, 0.1078], ["Si", 0.5, 0.1667, 0.1078], ["Si", 0.6667, 0.5, 0.1078], ["Si", 0.8333, 0.8333, 0.1078], ["Si", 0.6667, 1.0, 0.1078], ["Si", 0.8333, 0.3333, 0.1078], ["Si", 0.0, 0.6667, 0.1078], ["Si", 0.0, 0.1667, 0.1078], ["C", 0.1667, 0.6667, 0.1214], ["C", 0.3333, 0.0, 0.1214], ["C", 0.1667, 0.1667, 0.1214], ["C", 0.3333, 0.5, 0.1214], ["C", 0.5, 0.8333, 0.1214], ["C", 0.5, 0.3333, 0.1214], ["C", 0.6667, 0.6667, 0.1214], ["C", 0.8333, 0.0, 0.1214], ["C", 0.6667, 0.1667, 0.1214], ["C", 0.8333, 0.5, 0.1214], ["C", 0.0, 0.8333, 0.1214], ["C", 0.0, 0.3333, 0.1214], ["Si", 0.1667, 0.6667, 0.1618], ["Si", 0.3333, 0.0, 0.1618], ["Si", 0.1667, 0.1667, 0.1618], ["Si", 0.3333, 0.5, 0.1618], ["Si", 0.5, 0.8333, 0.1618], ["Si", 0.5, 0.3333, 0.1618], ["Si", 0.6667, 0.6667, 0.1618], ["Si", 0.8333, 0.0, 0.1618], ["Si", 0.6667, 0.1667, 0.1618], ["Si", 0.8333, 0.5, 0.1618], ["Si", 0.0, 0.8333, 0.1618], ["Si", 0.0, 0.3333, 0.1618], ["C", 1.0, 0.5, 0.1751], ["C", 0.1667, 0.8333, 0.1751], ["C", 0.0, 0.0, 0.1751], ["C", 0.1667, 0.3333, 0.1751], ["C", 0.3333, 0.6667, 0.1751], ["C", 0.3333, 0.1667, 0.1751], ["C", 0.5, 0.5, 0.1751], ["C", 0.6667, 0.8333, 0.1751], ["C", 0.5, 1.0, 0.1751], ["C", 0.6667, 0.3333, 0.1751], ["C", 0.8333, 0.6667, 0.1751], ["C", 0.8333, 0.1667, 0.1751], ["Si", 1.0, 0.5, 0.2157], ["Si", 0.1667, 0.8333, 0.2157], ["Si", 0.0, 0.0, 0.2157], ["Si", 0.1667, 0.3333, 0.2157], ["Si", 0.3333, 0.6667, 0.2157], ["Si", 0.3333, 0.1667, 0.2157], ["Si", 0.5, 0.5, 0.2157], ["Si", 0.6667, 0.8333, 0.2157], ["Si", 0.5, 1.0, 0.2157], ["Si", 0.6667, 0.3333, 0.2157], ["Si", 0.8333, 0.6667, 0.2157], ["Si", 0.8333, 0.1667, 0.2157], ["C", 0.1667, 0.6667, 0.2292], ["C", 0.3333, 0.0, 0.2292], ["C", 0.1667, 0.1667, 0.2292], ["C", 0.3333, 0.5, 0.2292], ["C", 0.5, 0.8333, 0.2292], ["C", 0.5, 0.3333, 0.2292], ["C", 0.6667, 0.6667, 0.2292], ["C", 0.8333, 0.0, 0.2292], ["C", 0.6667, 0.1667, 0.2292], ["C", 0.8333, 0.5, 0.2292], ["C", 0.0, 0.8333, 0.2292], ["C", 0.0, 0.3333, 0.2292], ["H", 0.1667, 0.6667, 0.2521], ["H", 0.3333, 0.0, 0.2521], ["H", 0.1667, 0.1667, 0.2521], ["H", 0.3333, 0.5, 0.2521], ["H", 0.5, 0.8333, 0.2521], ["H", 0.5, 0.3333, 0.2521], ["H", 0.6667, 0.6667, 0.2521], ["H", 0.8333, 0.0, 0.2521], ["H", 0.6667, 0.1667, 0.2521], ["H", 0.8333, 0.5, 0.2521], ["H", 0.0, 0.8333, 0.2521], ["H", 0.0, 0.3333, 0.2521], ["O", 0.8027, 0.6802, 0.906], ["O", 0.538, 0.4859, 0.6772], ["O", 0.1054, 0.3657, 0.7152], ["Y", 0.4374, 0.8721, 0.7077], ["Ga", 0.2546, 0.9598, 0.8907], ["Y", 0.2757, 0.2834, 0.9337], ["N", 0.2197, 0.6753, 0.6845], ["N", 0.1416, 0.3628, 0.7934], ["Ga", 0.7044, 0.1804, 0.8227], ["N", 0.0198, 0.4995, 0.6262], ["N", 0.0962, 0.5308, 0.8532], ["O", 0.5531, 0.4543, 0.7689], ["Ga", 0.3672, 0.0671, 0.8229], ["Ga", 0.9138, 0.443, 0.8315], ["N", 0.7383, 0.6593, 0.7283], ["N", 0.3308, 0.6858, 0.9632], ["O", 0.4942, 0.9932, 0.6214], ["Y", 0.5536, 0.9106, 0.7816], ["Y", 0.2758, 0.5773, 0.8217], ["N", 0.4844, 0.4982, 0.9603], ["O", 0.4774, 0.7989, 0.8305], ["Y", 0.3861, 0.3217, 0.8615], ["O", 0.4711, 0.3442, 0.9062], ["N", 0.6663, 0.8407, 0.9621], ["Ga", 0.1896, 0.6663, 0.6428], ["O", 0.6275, 0.9895, 0.7374], ["O", 0.7352, 0.3557, 0.9155], ["Ga", 0.8232, 0.0004, 0.9484], ["Ga", 0.8356, 0.988, 0.6424], ["Ga", 0.0679, 0.6999, 0.6986], ["O", 0.4924, 0.493, 0.6209], ["O", 0.9932, 0.9797, 0.6227], ["N", 0.1619, 0.8249, 0.628], ["Y", 0.494, 0.6835, 0.9343], ["N", 0.1525, 0.3357, 0.9638], ["O", 0.8243, 0.167, 0.9628], ["Ga", 0.3366, 0.9975, 0.6406], ["Y", 0.3525, 0.3169, 0.6534], ["Ga", 0.872, 0.3328, 0.9384], ["N", 0.8398, 0.1536, 0.625], ["O", 0.659, 0.3273, 0.9662], ["O", 0.9913, 0.009, 0.9645], ["Ga", 0.1738, 0.508, 0.9495], ["Y", 0.8154, 0.2158, 0.722], ["Ga", 0.9417, 0.263, 0.7882], ["N", 0.531, 0.1113, 0.8004], ["N", 0.161, 0.8417, 0.9625], ["N", 0.3339, 0.1523, 0.623], ["O", 0.075, 0.7958, 0.883], ["Y", 0.1575, 0.824, 0.7723], ["N", 0.6791, 0.3339, 0.6262], ["O", 0.2393, 0.1882, 0.6967], ["O", 0.8411, 0.5482, 0.8499], ["Y", 0.4663, 0.224, 0.7614], ["Y", 0.7966, 0.535, 0.7618], ["O", 0.0318, 0.0072, 0.8042], ["O", 0.8349, 0.841, 0.6657], ["Ga", 0.8402, 0.9482, 0.8094], ["O", 0.8498, 0.102, 0.6793], ["O", 0.1698, 0.286, 0.8701], ["O", 0.3887, 0.0865, 0.8625], ["O", 0.3171, 0.9837, 0.7384], ["Y", 0.1543, 0.516, 0.754], ["Y", 0.5093, 0.1684, 0.9324], ["O", 0.2398, 0.1976, 0.7569], ["Ga", 0.2785, 0.5388, 0.6994], ["Y", 0.7851, 0.8889, 0.7084], ["Y", 0.5293, 0.6641, 0.6516], ["Ga", 0.2732, 0.0336, 0.7009], ["O", 0.5831, 0.7847, 0.8913], ["O", 0.5795, 0.8318, 0.684], ["O", 0.1635, 0.3079, 0.6226], ["O", 0.9533, 0.6683, 0.7948], ["O", 0.2782, 0.7091, 0.7819], ["O", 0.3302, 0.2199, 0.8163], ["Y", 0.9905, 0.7832, 0.8358], ["Y", 0.5101, 0.9206, 0.8708], ["O", 0.3472, 0.6763, 0.6225], ["Y", 0.0213, 0.3208, 0.6557], ["O", 0.8404, 0.6778, 0.9646], ["O", 0.9375, 0.086, 0.7349], ["O", 0.8709, 0.9842, 0.9096], ["Ga", 0.6026, 0.7143, 0.8312], ["N", 0.7982, 0.8353, 0.8462], ["N", 0.4239, 0.0412, 0.678], ["O", 0.0931, 0.8811, 0.6895], ["O", 0.4959, 0.0095, 0.9657], ["O", 0.0385, 0.6494, 0.7374], ["O", 0.7114, 0.1123, 0.86], ["O", 0.6612, 0.3228, 0.7339], ["O", 0.2096, 0.8902, 0.8173], ["Ga", 0.9826, 0.8168, 0.6484], ["O", 0.9117, 0.6222, 0.6716], ["O", 0.8464, 0.6633, 0.6216], ["N", 0.393, 0.929, 0.9106], ["O", 0.2791, 0.47, 0.6648], ["O", 0.1927, 0.0636, 0.9118], ["Ga", 0.1766, 0.2021, 0.7941], ["O", 0.6726, 0.8362, 0.6211], ["Y", 0.7059, 0.4749, 0.6959], ["Ga", 0.3265, 0.8508, 0.9479], ["Ga", 0.8488, 0.4976, 0.6383], ["Y", 0.924, 0.1507, 0.8768], ["O", 0.2745, 0.5182, 0.9135], ["Ga", 0.764, 0.8075, 0.8863], ["Y", 0.6597, 0.1476, 0.6532], ["O", 0.8121, 0.3334, 0.6818], ["O", 0.6693, 0.7864, 0.7933], ["Y", 0.6727, 0.5054, 0.9382], ["O", 0.4514, 0.5327, 0.8399], ["O", 0.3482, 0.175, 0.964], ["O", 0.9094, 0.3661, 0.7604], ["Ga", 0.5465, 0.5829, 0.7417], ["Ga", 0.1285, 0.2018, 0.7259], ["N", 0.9641, 0.3362, 0.9027], ["Y", 0.9263, 0.5459, 0.8903], ["Ga", 0.146, 0.4425, 0.8838], ["N", 0.3885, 0.6103, 0.7334], ["N", 0.7907, 0.0891, 0.8005], ["Y", 0.0087, 0.8591, 0.9339], ["N", 0.9959, 0.4981, 0.96]]}, "definitions": "The barrier for holes is the channel's valence edge less the insulator's, and that for electrons is the insulator's conduction edge less the channel's. By our own rule, the glass's valence edge passes over one filled level for every 20 anions, which in oxides usually puts it 0.2 to 0.7 eV under the highest, and with nitrogen can put it further. Its conduction edge passes over up to as many empty levels that are spread over fewer than ten atoms.", "run_times": ["r²SCAN and HSE06 on the channel's crystal (8 atoms): 8 s on 16 vCPUs (Intel Xeon).", "melt, quench and vibrations of the glass with PET-MAD, 6 runs (115 atoms): 844 to 1,939 s each on 4 vCPUs (AMD EPYC, Intel Xeon).", "r²SCAN relaxation of the glass in the DFT code, 6 runs (115 atoms): 233 to 443 s each on 16 vCPUs (Intel Xeon).", "levels of the glass in the DFT code, once with HSE06 and twice with dielectric-dependent PBE0, 6 runs (115 atoms): 599 to 1,135 s each on 16 vCPUs (Intel Xeon).", "melt and quench of the insulator on the channel with PET-MAD, 10 runs (289 atoms): 1,073 to 1,561 s each on 16 vCPUs (AMD EPYC).", "r²SCAN relaxation of the stack in the DFT code, 10 runs (385 atoms): 336 to 670 s each on 16 vCPUs (Intel Xeon)."]}